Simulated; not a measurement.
{"formula": "La3Ru2", "space_group": "R-3c", "property": "Mössbauer parameters", "of": {"nucleus": "99Ru"}, "method": {"name": "r²SCAN", "program": "dft", "known_error": "In our tests its isomer shifts missed 11 measured ones by 0.06 mm/s on average, of a range of 1.9."}, "notes": ["The parameters are for atoms at rest. Velocities are for the γ ray of 89.4 keV. The coupling is eQVzz, for the excited level's tabulated quadrupole moment Q of +231 mb (Stone, IAEA, INDC(NDS)-0833, 2021).", "The isomer shift is against Ru metal, from the density at the nucleus by a straight line that is fitted to the measured shifts of 11 sites. Four of those are complex ions, which we calculated in salts of our own choice. We haven't compared this nucleus's calculated couplings with measured ones."], "caution": "The crystal's structure or ground state is in some doubt; see the notes after the results.", "values": {"sites": {"Ru": {"isomer_shift_mm_per_s": 0.05, "quadrupole_coupling_mm_per_s": -0.46, "Vzz_1e21_V_per_m2": -5.97, "asymmetry": 0, "Vzz_axis": "along c (towards a neighbouring Ru)"}}}, "structure": {"cell": {"a": 7.264, "c": 18.751}, "sites": [["La", "18e", 0.3266, 0, 0.25], ["Ru", "12c", 0, 0, 0.1681]], "relaxed_in": "r²SCAN", "starting_structure": "a calculated one from the Alexandria database"}, "ground_state": {"method": "r²SCAN", "program": "dft", "energy_above_hull_meV_per_atom": 87, "magnetic_order": "none"}, "notes_on_the_results": {"notes": ["By Löwdin's projections, Ru's d orbitals hold 7.63 electrons, and dxy + dx²−y² − (dxz + dyz)/2 − dz² is +0.07, with z along the axis of Vzz. These counts move charge from anions to cations, so they compare only between sites with like neighbours, and to about 0.03 electron. A positive imbalance makes Vzz more positive, but uneven p orbitals, which aren't counted, often outweigh it.", "The remaining notes are on the crystal's structure and ground state.", "Another structure of this formula, one built by analogy in space group P6_3/m, lies 21 meV per atom below the crystal."]}, "run_times": {"this_property": ["r²SCAN single point with electric field gradients, 2 runs (10 atoms): 12 s (9×9×9 k-mesh) and 21 s (12×12×12 k-mesh) on 16 vCPUs (AMD EPYC).", "r²SCAN single point (10 atoms, 7×7×7 k-mesh): 34 s on 4 vCPUs (Intel Xeon).", "Together these used 11 vCPU-minutes."]}}